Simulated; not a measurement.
{"formula": "ScAuGe", "space_group": "F-43m", "property": "lattice thermal conductivity", "of": {"temperature_K": 600}, "method": {"name": "the phonons' Boltzmann equation with three-phonon, four-phonon and isotope scattering, and wave-like tunnelling between branches, on forces from r²SCAN", "program": "The DFT code, phono3py 4.13 and FourPhonon 1.3, with our own scripts for the force constants", "known_error": "In our test of r²SCAN near 300 K on 44 crystals that are bonded in three dimensions, it lay typically 13% above single crystals' measured values and 50% above polycrystals', and one in ten was off by a factor of 2."}, "notes": ["The crystal is taken as perfectly ordered, and any mixing of its elements on one kind of site, as in a solid solution, would usually lower the conductivity, and greatly if their masses differ widely.", "The conductivity is a mean over directions, for the perfect lattice as it is at 0 K, whether or not that survives to this temperature.", "The force constants were fitted to the forces in 78 randomly displaced supercells, with Born charges found by perturbation theory with r²SCAN.", "The strongest bonds set the cubic forces' share, which says little of a loosely held atom.", "The carriers' medians are weighted by the heat that each mode carries, and that of the free path needn't be the product of the other two. These medians follow whichever modes still carry the heat, so more scattering can raise them.", "Branches are counted from the lowest at each wavevector.", "The phonons' mesh has 4,913 wavevectors, and a listed mode's share of the heat is that of all its equivalent wavevectors together. The modes nearest Γ also stand for the longer waves that the mesh misses, so their shares, and those of the lowest frequencies, depend on the mesh. The four-phonon rates are sampled at random, so the lifetime and share of a mode that is scattered mostly that way can be far off.", "Tunnelling between branches is in the conductivity, and is left out of the shares of the heat and of the medians.", "Wavevectors q are in the reciprocal axes of the conventional cell.", "The values leave out spin–orbit coupling.", "The remaining notes are on the crystal's structure and ground state.", "In an intermetallic compound, boride, carbide or silicide of a transition metal, the gap in r²SCAN can be too wide as well as too narrow.", "With spin–orbit coupling a gap in r²SCAN is usually too narrow, so it needn't be nearer the real one than the gap without."], "caution": "The crystal's structure or ground state is in some doubt; see the notes after the results.", "values": {"conductivity_W_per_m_K": 6.5, "isotopically_pure_conductivity_W_per_m_K": 6.5, "conductivity_in_100_nm_grains_W_per_m_K": 3.3, "frequency_below_which_heat_is_carried_in_100_nm_grains_cm-1": {"50%": 49, "90%": 86}, "percent_of_heat_by_the_lowest_three_branches_in_100_nm_grains": 94, "lattice_thermal_diffusivity_mm2_per_s": 3.2, "isochoric_heat_capacity_MJ_per_m3_K": 2.02, "heat_carriers": {"median_free_path_nm": 95, "median_speed_km_per_s": 2.1, "median_lifetime_ps": 46, "percent_of_heat_capacity_that_carries_half_the_heat": 0.94}, "frequency_below_which_heat_is_carried_cm-1": {"50%": 43, "90%": 68}, "percent_of_heat_by_frequency_cm-1": {"0 to 30": 29, "30 to 40": 17, "40 to 50": 25, "50 to 60": 13, "60 to 70": 6, "70 to 80": 3, "80 to 90": 1, "over 90": 5}, "percent_of_heat_by_branch": {"1": 37, "2": 24, "3": 36, "4": 0, "5": 0, "6": 0, "7 to 9": 2}, "modes_that_carry_the_most_heat": [{"branch": 3, "at": "q = (2/17, 0, 0)", "equivalent_wavevectors": 6, "frequency_cm-1": 26, "speed_km_per_s": 4.0, "lifetime_ps": 210, "percent_of_heat": 7.4}, {"branch": 3, "at": "q = (3/17, 1/17, 1/17)", "equivalent_wavevectors": 24, "frequency_cm-1": 45, "speed_km_per_s": 4.0, "lifetime_ps": 61, "percent_of_heat": 6.7}, {"branch": 3, "at": "q = (1/17, 1/17, 1/17)", "equivalent_wavevectors": 8, "frequency_cm-1": 26, "speed_km_per_s": 4.6, "lifetime_ps": 94, "percent_of_heat": 6.2}, {"branch": 3, "at": "q = (2/17, 2/17, 0)", "equivalent_wavevectors": 12, "frequency_cm-1": 39, "speed_km_per_s": 4.1, "lifetime_ps": 54, "percent_of_heat": 3.4}, {"branch": 1, "at": "q = (5/17, 3/17, 1/17)", "equivalent_wavevectors": 48, "frequency_cm-1": 35, "speed_km_per_s": 2.0, "lifetime_ps": 56, "percent_of_heat": 2.7}, {"branch": 1, "at": "q = (3/17, 1/17, 1/17)", "equivalent_wavevectors": 24, "frequency_cm-1": 23, "speed_km_per_s": 2.4, "lifetime_ps": 59, "percent_of_heat": 2.3}, {"branch": 3, "at": "q = (4/17, 0, 0)", "equivalent_wavevectors": 6, "frequency_cm-1": 50, "speed_km_per_s": 3.6, "lifetime_ps": 93, "percent_of_heat": 1.9}, {"branch": 1, "at": "q = (6/17, 4/17, 2/17)", "equivalent_wavevectors": 48, "frequency_cm-1": 43, "speed_km_per_s": 1.8, "lifetime_ps": 47, "percent_of_heat": 1.7}], "heat_capacity_weighted_anharmonic_linewidth_percent_of_frequency": 2.1, "cubic_forces_at_classical_thermal_displacements_percent_of_harmonic": 23, "four_phonon_percent_of_heat_carrying_phonons_scattering": 15, "tunnelling_percent_of_conductivity": 2}, "structure": {"cell": {"a": 6.234}, "sites": [["Sc", "4a", 0, 0, 0], ["Au", "4c", 0.25, 0.25, 0.25], ["Ge", "4b", 0.5, 0.5, 0.5]], "relaxed_in": "r²SCAN", "starting_structure": "a calculated one from the Materials Project"}, "ground_state": {"method": "r²SCAN", "program": "dft", "energy_above_hull_meV_per_atom": 11, "magnetic_order": "none"}, "notes_on_the_results": {"notes": ["The conductivity would be 19% higher without four-phonon scattering, and 2% lower in the relaxation-time approximation.", "Our own correction for the longest sound waves, which phono3py's mesh samples poorly, gives 10% of the conductivity.", "The grains' walls are taken to scatter every phonon. The conductivity in grains includes 0.09 W/(m K) of tunnelling, which was calculated again with the walls' scattering added to the modes' widths.", "By the fitted force constants, the lowest optical mode at Γ is 163 cm⁻¹, with 72% of its kinetic energy on Ge and 28% on Au; and the lowest mode of the waves that double the cell, at L, is 61 cm⁻¹, moving the atoms mostly across the wavevector, with 80% of its kinetic energy on Au and 10% on Sc. A mode can be low because its atoms are heavy, so these shares needn't show which atom is held most loosely.", "A separate calculation of its harmonic spectrum, by frozen waves, found no imaginary mode at its own wavevectors.", "The remaining notes are on the crystal's structure and ground state.", "The crystal lies 11 meV per atom above another structure of this formula, a measured one (COD 1510169) in space group P6_3mc."]}, "run_times": {"this_property": ["Drawing of randomly displaced supercells: 1 s on 4 vCPUs (AMD EPYC).", "r²SCAN single point, 82 runs: from 9 s (18 atoms, 48 k-points) to 52 s (30 atoms, 80 k-points) on 16 vCPUs, summing to 27 min.", "r²SCAN DFPT permittivity and Born charges with their ground state (3 atoms, 7×7×7 k-mesh, further k-points of its own for the field's response): 17 s on 4 vCPUs (AMD EPYC).", "phono3py and FourPhonon, phonon Boltzmann transport with three-phonon scattering and randomly sampled four-phonon processes, after a fit of force constants to given forces (3 atoms, 4,913 three-phonon q-points): 77 s on 16 vCPUs (AMD EPYC).", "Together these used 7.5 vCPU-hours."]}}